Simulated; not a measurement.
{"material": "amorphous As₃₂Ge₃₁Te₃₇", "nominal_atomic_percent": {"As": 32.0, "Ge": 31.0, "Te": 37.0}, "how_its_cells_were_made": "A learned potential (a NEP) cooled 6 melts of about 100 atoms (starting temperature 1200 K) at 0.7 K/ps, under 0.3 GPa, and another, PET-MAD, annealed them. VASP, in r²SCAN+rVV10 without spin, then relaxed each glass's atoms and volume at 0 K. The melts were cooled under a load, which was chosen to bring six trial glasses near their measured densities. So fast a quench leaves more disorder than a real glass has, and the composition may really crystallise or unmix.", "cell": "Number 2 of 6. One cell's values scatter about the glass's.", "atoms_in_the_cell": {"As": 32, "Ge": 31, "Te": 37}, "structure": {"method": "A learned potential's quench, last relaxed in r²SCAN+rVV10 by our DFT code.", "cubic_cell_side_angstrom": 14.368, "positions_angstrom": {"As": [[1.22, 1.48, 2.74], [7.31, 1.88, 2.13], [12.19, 11.29, 2.58], [12.22, 11.37, 7.58], [13.29, 6.24, 12.4], [14.05, 10.37, 6.22], [5.24, 7.29, 2.29], [9.49, 10.89, 12.15], [13.9, 3.08, 10.07], [0.22, 9.29, 13.48], [10.77, 9.83, 3.94], [6.48, 5.58, 3.66], [11.98, 13.47, 13.86], [7.57, 6.05, 12.33], [0.48, 8.01, 11.38], [11.32, 7.95, 7.39], [4.3, 6.08, 10.46], [12.91, 14.28, 5.44], [4.02, 8.37, 13.55], [0.58, 0.05, 0.77], [9.75, 4.2, 7.63], [11.55, 4.99, 4.46], [3.21, 2.59, 1.67], [2.19, 9.04, 0.61], [2.17, 12.28, 7.43], [11.39, 1.49, 14.18], [6.03, 5.21, 14.1], [10.59, 12.07, 10.26], [13.49, 6.58, 4.45], [12.82, 13.72, 7.82], [14.24, 12.46, 10.56], [12.61, 10.63, 9.92]], "Ge": [[6.96, 0.55, 6.39], [4.27, 5.52, 6.81], [12.19, 13.62, 11.4], [12.79, 5.32, 10.15], [1.46, 6.8, 1.35], [4.27, 10.56, 12.24], [12.44, 8.69, 5.35], [10.56, 13.17, 2.82], [9.33, 6.58, 13.93], [0.86, 14.22, 8.46], [6.75, 1.22, 14.15], [2.44, 13.53, 5.33], [2.67, 7.01, 12.07], [6.3, 1.58, 9.83], [11.2, 7.51, 12.57], [3.05, 6.64, 3.3], [9.6, 12.83, 13.62], [10.07, 7.67, 2.81], [13.78, 2.09, 14.31], [4.32, 13.25, 8.13], [13.63, 12.06, 4.46], [0.54, 3.15, 12.36], [7.46, 12.41, 9.64], [7.33, 4.33, 1.66], [3.76, 10.05, 5.38], [10.2, 6.12, 6.16], [10.36, 5.23, 9.81], [4.96, 1.05, 2.45], [2.71, 0.9, 14.24], [4.52, 8.37, 9.5], [8.7, 11.04, 4.97]], "Te": [[6.42, 9.47, 10.84], [8.4, 12.43, 1.55], [9.87, 4.56, 1.12], [9.86, 7.75, 10.34], [13.71, 6.68, 8.13], [4.97, 13.68, 4.43], [2.17, 5.01, 13.74], [8.91, 9.71, 7.22], [8.37, 8.52, 0.97], [11.43, 1.2, 2.46], [8.83, 3.92, 11.49], [5.45, 9.68, 3.33], [8.31, 0.28, 12.27], [7.44, 3.01, 5.28], [1.57, 12.23, 3.26], [5.11, 8.08, 6.92], [6.25, 11.67, 7.28], [2.28, 1.31, 11.69], [8.16, 7.34, 4.88], [5.06, 13.5, 10.64], [0.97, 11.76, 12.85], [4.83, 13.68, 0.32], [6.66, 4.53, 7.49], [5.3, 3.02, 12.94], [8.54, 0.5, 8.68], [3.07, 4.42, 4.75], [13.23, 7.11, 1.85], [14.15, 3.61, 2.06], [1.81, 8.4, 4.73], [4.66, 1.48, 7.59], [11.98, 3.31, 6.49], [2.62, 5.02, 8.78], [11.63, 9.97, 13.36], [10.01, 13.43, 5.33], [1.05, 1.3, 5.94], [11.71, 1.82, 10.78], [2.62, 10.04, 10.1]]}}, "density": {"method": "The volume that VASP's r²SCAN+rVV10 gave after the learned potential's quench.", "known_error": "It was about 4% under the measured density in 32 chalcogenide glasses and films.", "g_per_cm3": 5.25}, "thermal_conductivity": {"method": "Calculated by the harmonic theory of Allen and Feldman, in r²SCAN+rVV10 without spin, by our plane-wave PAW DFT code. That relaxed the cell's atoms again at its volume, to 0.003 eV/Å, and found its force constants by perturbation theory, at 300 eV and Γ. They were interpolated to 4×4×4 wavevectors. The long-ranged forces of the Born charges are left out in this cell, where the filled and empty levels at that k-point, which may be a defect's, lie within 0.5 eV, and the levels there are smeared by 0.05 eV. A mode's diffusivity sums its couplings to the others by the heat flux, and we gave that sum's delta function a Gaussian's standard deviation of 0.38 meV, which is four spacings of the lower half of the modes. The modes have Bose–Einstein statistics, and the structure is frozen at every temperature. Anharmonicity, the long free paths of sound waves, any electrons' heat and a film's interfaces are left out.", "known_error": "It usually reads low, and it failed its check on changes. For about 35 chalcogenide glasses and films at room temperature, it gave a median of about 0.75 of the measured value, and 0.6 to 1.15 for eight in ten. Most bulk selenides read about 0.7, as did Ge₂Sb₂Te₅, the best-measured film, while one laboratory's films and two Te-rich glasses mostly read high. It followed the changes among bulk Ge–Ga–Se glasses, but among like tellurides it did worse than assuming none. Other temperatures are unchecked, and many such glasses soften or crystallise below 600 K.", "at_300_k_w_per_m_k": 0.134, "along_x_y_and_z_at_300_k_w_per_m_k": [0.133, 0.117, 0.153], "by_temperature_w_per_m_k": {"100 K": 0.123, "150 K": 0.129, "200 K": 0.132, "250 K": 0.134, "300 K": 0.134, "400 K": 0.135, "500 K": 0.136, "600 K": 0.136}}, "run_times": ["r²SCAN+rVV10 relaxation, perturbation theory and Allen–Feldman sums in our DFT code (100 atoms): 974 s on 16 vCPUs (AMD EPYC)."]}